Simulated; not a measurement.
{"formula": "Rb3GaO3", "space_group": "C2/m", "property": "effective masses", "method": {"name": "r²SCAN without spin–orbit coupling or phonons, as the bare bands' conductivity masses, averaged over each edge's carriers at 300 K", "program": "The DFT code and BoltzTraP2 26.3.1", "known_error": "We have no test on bands as narrow as its holes', whose masses depend strongly on the functional, and whose real carriers often hop as small polarons, while in our tests the electrons' masses of 12 semiconductors were 8% off HSE06's."}, "notes": ["A carrier's mass is the harmonic mean over directions.", "The distance to the next band is the least at one k-point, among the states within 0.1 eV of the edge.", "A density-of-states mass gives the effective density of states at 300 K, and can lie under the conductivity mass where a band isn't parabolic.", "The remaining notes are on the crystal's structure and ground state.", "The gap in r²SCAN is typically 20 to 30% too narrow, by our tests."], "structure": {"cell": {"a": 7.403, "b": 11.461, "c": 6.795, "beta": 103.7}, "sites": [["Rb", "4g", 0, 0.1935, 0], ["Rb", "4h", 0, 0.2624, 0.5], ["Rb", "4i", 0.3719, 0, 0.1539], ["Ga", "4i", 0.1644, 0, 0.6483], ["O", "4i", 0.097, 0, 0.356], ["O", "8j", 0.2163, 0.368, 0.2342]], "relaxed_in": "r²SCAN", "starting_structure": "a calculated one from the Materials Project"}, "values": {"electron_mass_mₑ": 0.4, "electron_masses_by_direction_mₑ": {"at 10° from [101]": 0.37, "along b": 0.38, "at 5° from [10−1]": 0.45}, "electron_density_of_states_mass_mₑ": 0.39, "effective_density_of_conduction_states_at_300_K_per_cm3": 6.1e+18, "conduction_bottom_at": "Γ", "distance_to_the_next_conduction_band_eV": 2.35, "hole_mass_mₑ": 17, "hole_masses_by_direction_mₑ": {"at 13° from the normal to the bc plane": 9.8, "at 13° from c": 20, "along b": 36}, "hole_density_of_states_mass_mₑ": 11, "effective_density_of_valence_states_at_300_K_per_cm3": 9.7e+20, "valence_top_at": "Γ", "distance_to_the_next_valence_band_eV": 0.04}, "ground_state": {"method": "r²SCAN", "program": "dft", "energy_above_hull_meV_per_atom": 0, "magnetic_order": "none"}, "run_times": {"this_property": ["r²SCAN single point with band energies, 6 runs (14 atoms, 36 k-points): from 6 s (bands at 60 k-points) to 21 s (bands at 320 k-points) on 16 vCPUs (AMD EPYC), summing to 67 s.", "BoltzTraP2, band interpolation and Boltzmann transport (14 atoms, 10 bands, 423 irreducible k-points): 21 s on 4 vCPUs (Intel Xeon).", "Together these used 19 vCPU-minutes."]}}